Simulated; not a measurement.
{"formula": "Zr3NbRu2", "space_group": "P4/mmm", "property": "orbital make-up of the electronic states", "method": {"name": "r²SCAN, with Löwdin's projections of the states", "program": "our DFT code", "known_error": "In our tests on 61 crystals, our DFT code and VASP agreed within 0.05 eV on a centre and 1 point on a share nine times in ten, but another choice of orbitals often changes a share by 10 to 60% of itself, and typically moves a centre by 0.1 eV, or by 0.3 for an early metal's d and 0.7 for a metal's p."}, "notes": ["Our DFT code projects the states on free atoms' orbitals, made orthogonal by Löwdin's method, and our own script averages over energy, so counts and shares are approximate.", "A shell's centre is the mean energy of the middle 80% of its filled states, over all its element's atoms, and its marks are the means around their 10% and 90% points. Its count includes its share of the bonds, so a formally empty shell has one too.", "Energies are from the Fermi level, and states are counted down to −12 eV, or −17 for Zr 4d and Nb 4d. A shell may have gaps between its marks, so its centre is a mean and needn't be a level. Weight in a distant band can pull a mark far out, and the centre too.", "Densities of states are of both spins, and are converged to about 5%, except beside narrow peaks and in dips. Those at the Fermi level are averaged over about 0.1 eV, so beside a steep edge they take in its tail.", "The rest of the states lies in shells that aren't named, such as most elements' outer s, or in no orbital, as between the atoms. Most metals' empty p shells aren't projected on, so their neighbours' counts and shares take in part of that weight."], "structure": {"cell": {"a": 3.265, "c": 10.307}, "sites": [["Zr", "1a", 0, 0, 0], ["Zr", "2g", 0, 0, 0.3162], ["Nb", "1d", 0.5, 0.5, 0.5], ["Ru", "2h", 0.5, 0.5, 0.1574]], "relaxed_in": "r²SCAN", "starting_structure": "a calculated one from the Alexandria database"}, "values": {"filled_shells": {"Zr 4d": {"electrons_per_atom": 2.9, "centre_eV": -2.3, "lower_mark_eV": -4.0, "upper_mark_eV": -0.5}, "Nb 4d": {"electrons_per_atom": 4.3, "centre_eV": -1.5, "lower_mark_eV": -3.1, "upper_mark_eV": -0.3}, "Ru 4d": {"electrons_per_atom": 7.4, "centre_eV": -2.58, "lower_mark_eV": -3.9, "upper_mark_eV": -1.3}}, "states_at_the_fermi_level_per_eV_per_atom": 0.64, "mean_states_per_eV_per_atom_in_ranges_from_the_fermi_level": {"−1.5 to 0 eV": 0.88, "−0.3 to 0 eV": 0.69, "0 to 0.3 eV": 0.64, "0 to 1.5 eV": 0.82}, "shares_at_the_fermi_level_percent": {"Zr 4d": 38, "Nb 4d": 29, "Ru 4d": 14, "the rest": 18}, "states_at_the_fermi_level_per_eV_per_atom_of_its_element": {"Zr 4d": 0.49, "Nb 4d": 1.12, "Ru 4d": 0.28}}, "ground_state": {"method": "r²SCAN", "program": "our DFT code", "energy_above_hull_meV_per_atom": 48, "magnetic_order": "none"}, "notes_on_the_results": {"notes": ["Within 1.5 eV of the Fermi level the density of states, per eV and atom and averaged over about 0.1 eV, is highest (1.29) at −1.35 eV. Within 1.5 eV of the Fermi level it is lowest (0.60) at +0.45 eV."]}, "run_times": {"this_property": ["Our DFT code, r²SCAN single point with density of states (6 atoms, 484 k-points, 2,800-point k-mesh for the density of states): 31 s on 4 vCPUs (AMD EPYC)."]}}